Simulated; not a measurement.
{"formula": "LaCrO3", "space_group": "Pm-3m", "property": "dielectric response", "method": {"name": "r²SCAN+U (U = 1 eV on Cr) finite displacements for the vibrations and the Born charges, by forces and Berry phases, and HSE06 perturbation theory for the electronic permittivity, at 0 K, in its magnetic order", "program": "dft", "known_error": "In our tests of this method on magnetic insulators in which HSE06 gave a value, most of them with a U, the electronic permittivity was typically 5% from the measured one (12 crystals, whose mean errors reached 10%), and the static one typically 7% (15, many measured at room temperature, whose mean errors reached 21%)."}, "notes": ["Perturbation theory here doesn't take r²SCAN with spin, so the electronic permittivity is HSE06's, on the same structure.", "The indices and the reflectance, at normal incidence, hold well below the gap and above the vibrations, and the polarisability is by Clausius and Mossotti's relation.", "Tensors have x along a and y in the plane of a and b, and a Born tensor is that of the atom at its site's listed position, with a row for each direction of the field.", "The listed frequencies are harmonic, at Γ and transverse, with each degenerate set given once. Stability away from Γ wasn't calculated.", "The remaining notes are on the crystal's structure and ground state.", "A real form can lie above another if it is made at high pressure or temperature. DFT can also misrank two forms, as r²SCAN puts rutile above anatase, and hcp Co above bcc.", "In our tests on oxides, the gap in r²SCAN with a U missed measured ones by 0.5 eV on average, and was about as often too wide as too narrow.", "r²SCAN+U can choose the wrong magnetic order, or give one to a crystal that really has none."], "structure": {"cell": {"a": 3.875}, "sites": [["La", "1a", 0, 0, 0], ["Cr", "1b", 0.5, 0.5, 0.5], ["O", "3c", 0, 0.5, 0.5]], "relaxed_in": "r²SCAN+U (U = 1 eV on Cr)", "starting_structure": "a calculated one from the Materials Project"}, "values": {"static_permittivity": 61.6, "electronic_permittivity": 5.16, "ionic_permittivity": 56.5, "refractive_index": 2.27, "principal_refractive_indices": [2.271, 2.271, 2.271], "birefringence": 0.0, "reflectance_below_the_gap": 0.151, "electronic_polarisability_Å3_per_formula_unit": 8.07, "static_permittivity_tensor": [[61.6, 0, 0], [0, 61.6, 0], [0, 0, 61.6]], "electronic_permittivity_tensor": [[5.16, 0, 0], [0, 5.16, 0], [0, 0, 5.16]], "born_charges_e": [{"site": "La", "mean": 4.51}, {"site": "Cr", "mean": 3.51}, {"site": "O", "mean": -2.67, "tensor": [[-3.64, 0, 0], [0, -2.19, 0], [0, 0, -2.19]]}], "infrared_active_frequencies_cm-1": [91, 356, 641], "permittivity_that_each_adds": [51.5, 3.36, 1.65], "other_optical_frequencies_cm-1": [235], "highest_polar_longitudinal_frequency_cm-1": 776}, "ground_state": {"method": "r²SCAN+U", "program": "dft", "energy_above_hull_meV_per_atom": 40, "magnetic_order": "antiferromagnetic"}, "notes_on_the_results": {"notes": ["Of the 56.5 that the ions add to the mean permittivity, 51.5 comes from the vibration at 91 cm⁻¹ (kinetic energy 41% La, 40% O and 20% Cr). The polar vibrations' mean frequency, weighted by what each adds and taken over inverse squares, is 95 cm⁻¹.", "The lowest optical vibration's kinetic energy is 41% La, 40% O and 20% Cr, and the highest one's 86% O and 14% Cr.", "The structure's symmetry forbids piezoelectricity.", "For comparison, the crystal was relaxed again and calculated wholly in PBEsol, with a U of 2.8 eV on Cr. Its volume there is 1.9% smaller. Its gap on the k-mesh is then 2.12 eV. That gives a mean electronic permittivity of 6.39 and a static one of 69.8, with the lowest vibration at 87 cm⁻¹. That relaxation, and any run in PBEsol with phonons or Berry phases, count in this record's times, but not in its values.", "The remaining notes are on the crystal's structure and ground state.", "The crystal lies 40 meV per atom above another structure of this formula, a measured one (COD 2104121) in space group Pnma."]}, "run_times": {"this_property": ["r²SCAN+U finite-difference Γ-point phonons with their ground state (10 atoms, 5×5×5 k-mesh, spin-polarised): 19 s on 16 vCPUs (AMD EPYC).", "r²SCAN+U single point with Berry-phase polarisation, 5 runs (10 atoms, 6×6×6 k-mesh, spin-polarised): 7 to 33 s each on 4 vCPUs (AMD EPYC), summing to 99 s.", "HSE06 single point (10 atoms, 4×4×4 k-mesh, spin-polarised): 19 s on 16 vCPUs (AMD EPYC).", "HSE06 DFPT permittivity and Born charges with their ground state (10 atoms, 4×4×4 k-mesh, further k-points of its own for the field's response, spin-polarised): 2.4 min on 16 vCPUs (AMD EPYC).", "PBEsol+U single point, 2 runs (10 atoms, spin-polarised): 7 s (5×5×5 k-mesh) and 7 s (7×7×7 k-mesh) on 4 vCPUs (AMD EPYC).", "PBEsol+U relaxation (10 atoms, 5×5×5 k-mesh, spin-polarised, 4 steps): 10 s on 4 vCPUs (AMD EPYC).", "PBEsol+U single point with band energies, 2 runs (10 atoms, 7×7×7 k-mesh, spin-polarised): 8 s (bands at 6 k-points) and 9 s (bands at 33 k-points) on 4 vCPUs (AMD EPYC).", "PBEsol+U DFPT Γ-point phonons, permittivity and Born charges with their ground state (10 atoms, 5×5×5 k-mesh, further k-points of its own for the field's response, spin-polarised): 32 s on 16 vCPUs (AMD EPYC).", "PBEsol+U DFPT Γ-point phonons with their ground state (10 atoms, 8×8×8 k-mesh, spin-polarised): 41 s on 16 vCPUs (AMD EPYC).", "Together these used 77 vCPU-minutes."]}}